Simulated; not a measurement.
{"formula": "C7H6Cl2N2O", "space_group": "P2_1/c", "property": "band gap", "method": {"name": "HSE06, without phonons or spin–orbit coupling, but for the values that name the coupling", "program": "dft", "known_error": "In our tests on crystals of molecules or rare-gas atoms, HSE06's gap was 2 to 4.6 eV narrower than our G₀W₀'s and 3.8 narrower than one measured band gap, though 0.3 above one edge of absorption."}, "notes": ["HSE06's band edges were sought on its k-mesh, at points where the ground state's bands lie at or near their edges, and where its own levels pointed to a narrower gap. So a place that symmetry doesn't fix is usually taken from those bands, and is only rough.", "Coordinates of k are in the reciprocal axes of the conventional cell."], "values": {"band_gap_eV": 4.97, "gap_type": "indirect", "valence_top_at": "Γ", "conduction_bottom_at": "near k = (0.33, 0, 0.2)", "least_direct_gap_eV": 5.0, "least_direct_gap_at": "zone-boundary point k = (0.5, 0, 0)", "band_gap_with_spin_orbit_eV": 4.97}, "structure": {"cell": {"a": 7.483, "b": 14.273, "c": 8.926, "beta": 121.81}, "sites": [["C", "4e", 0.003, 0.1511, 0.1159], ["C", "4e", 0.0406, 0.5077, 0.2591], ["C", "4e", 0.0766, 0.0643, 0.1979], ["C", "4e", 0.1295, 0.2091, 0.0645], ["C", "4e", 0.1956, 0.6789, 0.4226], ["C", "4e", 0.24, 0.5367, 0.3044], ["C", "4e", 0.3196, 0.6223, 0.3871], ["H", "4e", 0.0225, 0.5589, 0.805], ["H", "4e", 0.2137, 0.2047, 0.7747], ["H", "4e", 0.2705, 0.1475, 0.5022], ["H", "4e", 0.3324, 0.0089, 0.7739], ["H", "4e", 0.4754, 0.645, 0.4228], ["H", "4e", 0.4897, 0.1812, 0.6774], ["O", "4e", 0.1349, 0.1899, 0.9322], ["N", "4e", 0.2308, 0.2187, 0.6709], ["N", "4e", 0.3449, 0.1538, 0.6355], ["Cl", "4e", 0.2924, 0.7122, 0.0193], ["Cl", "4e", 0.3236, 0.0258, 0.2514]], "relaxed_in": "r²SCAN+rVV10", "starting_structure": "a measured one from the Crystallography Open Database"}, "ground_state": {"method": "r²SCAN+rVV10", "program": "dft", "energy_above_hull_meV_per_atom": 325, "band_gap_eV": 4.15, "magnetic_order": "none"}, "notes_on_the_results": {"notes": ["Spin–orbit coupling doesn't change the gap in r²SCAN on this structure, and so is taken not to change HSE06's."]}, "run_times": {"this_property": ["HSE06 single point with band energies (72 atoms, 10 k-points, bands at 7 k-points): 42 s on 32 vCPUs (Intel Xeon).", "r²SCAN single point, 2 runs (72 atoms): 9 s (12 k-points) and 16 s (48 k-points) on 16 vCPUs (Intel Xeon).", "r²SCAN single point with band energies, 2 runs (72 atoms, 12 k-points): 31 s (bands at 42 k-points) and 32 s (bands at 80 k-points) on 16 vCPUs (Intel Xeon).", "r²SCAN+SOC single point with band energies (72 atoms, 12 k-points, with a search for the band edges over many further k-points): 40 s on 16 vCPUs (Intel Xeon).", "Together these used 57 vCPU-minutes.", "Of these, the runs added for a study of the band edges with spin–orbit coupling (methods run: r²SCAN, r²SCAN+SOC) used 34 vCPU-minutes.", "A calculation may also rest on runs that weren't added for it."]}}